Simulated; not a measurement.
{"formula": "USi2", "space_group": "I4_1/amd", "property": "relaxed structure and ground state", "method": {"name": "optB86b-vdW", "program": "VASP 6.6.1", "in_general": "The crystal is relaxed with density functional theory in VASP, a plane-wave PAW code, using optB86b-vdW, a nonlocal van der Waals functional, with spin. DFT starts from a learned potential's guess (PET-MAD or PET-OMat) where that lies near the starting structure, and from the starting structure too where the guess goes far. A few collinear magnetic orders are tried wherever a moment survives, and the relaxation keeps the starting symmetry unless such an order lowers it. All this is at 0 K, for perfectly ordered crystals, without zero-point energy, spin–orbit coupling or a Hubbard U. VASP gives the energies, forces and stresses, and our own optimiser moves the atoms and the cell, with the stress corrected for the finite cutoff.", "caveats": ["The moments on uranium are the spins alone, without the orbital moment, which opposes the spin and is usually as large or larger. The real moments on uranium, and their order, may be quite different, and in many such metals they vanish.", "Spin–orbit coupling, which is left out, splits the 5f bands of uranium, and DFT can miss strong correlation in them, so the real states at the Fermi level may be quite different.", "A partly filled f shell can have several states, which VASP didn't search, so this one may not be the lowest. We haven't tested this functional against measurements on such crystals.", "Real samples usually lack some of their Si. This is the ideal structure, with none missing."]}, "notes": ["The moments on uranium are the spins alone, without the orbital moment, which opposes the spin and is usually as large or larger. The real moments on uranium, and their order, may be quite different, and in many such metals they vanish.", "Uranium has no stable isotope, so this crystal is radioactive.", "A partly filled f shell can have several states, which VASP didn't search, so this one may not be the lowest. We haven't tested this functional against measurements on such crystals."], "caution": "Some of these results are doubtful; see the notes after them.", "structure": {"origin_choice": 2, "cell": {"a": 3.89, "c": 14.172}, "sites": [["U", "4a", 0, 0.75, 0.125], ["Si", "8e", 0, 0.25, 0.2933]], "relaxed_in": "optB86b-vdW", "starting_structure": "a calculated one from the Materials Project", "before_relaxation": {"space_group": "I4_1/amd", "origin_choice": 2, "cell": {"a": 3.86, "c": 14.062}, "sites": [["U", "4a", 0, 0.75, 0.125], ["Si", "8e", 0, 0.25, 0.2934]]}}, "values": {"volume_Å3_per_atom": 17.87, "density_g_per_cm3": 9.11, "formation_energy_eV_per_atom": -0.306, "band_gap_eV": 0.0, "magnetic_order": "antiferromagnetic", "net_spin_moment_μB_per_formula_unit": 0.0, "largest_atomic_spin_moment_μB": 1.66}, "notes_on_the_results": {"notes": ["Relaxed USi₂: space group I4_1/amd, 6 atoms in the primitive cell, 17.87 Å³ per atom, 9.11 g/cm³", "Neighbours: U has 12 Si (8 at 2.98 and 4 at 3.08 Å). Si has 3 Si (2 at 2.30 and 1 at 2.32 Å) and 6 U (4 at 2.98 and 2 at 3.08 Å). The shortest U–U distance is 3.89 Å.", "Formation energy: −0.306 eV per atom, from α-U (space group Cmcm) and Si (space group Fd-3m).", "Magnetism: antiferromagnetic, with no net moment. Spins are parallel out to 3.89 Å, and opposed in all of the U–U pairs at 4.04 Å and in none at 5.50 Å. The spins form alternating (001) layers, 3.5 Å apart. The moments within atomic spheres, whose radii are about 0.4 of each atom's shortest bond and so grow with it, are U ±1.66 μB.", "This is the lowest state found from seven collinear starts. On the structure relaxed from parallel spins, rougher runs with fewer k-points give the states these energies in meV per U, by the share of U–U pairs that are opposed: this order (none at 3.89 Å and all at 4.04 Å), −83; all at 3.89 Å and half at 4.04 Å, −67; half at 3.89 Å and 3/4 at 4.04 Å, −55; none at 3.89 Å and half at 4.04 Å, −29; parallel, 0. With the full k-points, and relaxed only where that promised a gain, this state lies 85 meV per U below parallel spins. Relaxing this order promised next to no gain, so its structure is the one to which the parallel start relaxed. The list leaves out further states, from −24 up.", "The fillings of the 5f orbitals in these states weren't compared, so some of the difference between them may not be a coupling of the spins. A test from parallel spins can end in the filling that they have here, and so can't rule that out.", "Band gap (optB86b-vdW): none, so it is a metal. The density of states at the Fermi level, averaged over about 0.1 eV, is 1.19 per eV per atom. Spin–orbit coupling, which is left out, splits the 5f bands of uranium, and DFT can miss strong correlation in them, so the real states at the Fermi level may be quite different."]}, "run_times": {"this_calculation": ["VASP, optB86b-vdW single point, 12 runs: from 24 s (6 atoms, 75 k-points, spin-polarised, light settings) to 3.2 min (12 atoms, 144 k-points, spin-polarised, light settings) on 16 vCPUs, summing to 17 min.", "The learned potential PET-OMat, finite-difference Hessian to precondition DFT's relaxation (6 atoms): 11 s on 4 vCPUs (AMD EPYC).", "VASP, optB86b-vdW relaxation (6 atoms, 243 k-points, spin-polarised, 4 steps): 3.0 min on 16 vCPUs (Intel Xeon).", "VASP, optB86b-vdW single point with band energies (6 atoms, 400 k-points, bands at 127 k-points, spin-polarised): 91 s on 16 vCPUs (Intel Xeon).", "Together these used 5.7 vCPU-hours."]}}